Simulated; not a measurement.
{"formula": "PdIrTe4", "space_group": "P2/m", "property": "electric field gradients and quadrupole couplings", "method": {"name": "r²SCAN+rVV10", "program": "our DFT code", "known_error": "These runs use's own PAW data, which differ from the ground state's."}, "notes": ["The gradients are for atoms at rest. Vzz is the tensor's principal value of largest size. A coupling is the size of eQVzz/h, for the isotope's tabulated quadrupole moment Q (Stone, IAEA, INDC(NDS)-0833, 2021). A site's number counts its element's sites in the structure's order.", "Spin–orbit coupling is left out, which can move the gradients at and beside Ir and Te. In our tests it moved some heavy elements' by next to nothing, and Bi's in Bi₂Se₃ by over half."], "caution": "Some of these results are doubtful; see the notes after them.", "structure": {"cell": {"a": 5.288, "b": 4.011, "c": 8.646, "beta": 126.52}, "sites": [["Pd", "1a", 0, 0, 0], ["Ir", "1h", 0.5, 0.5, 0.5], ["Te", "2m", 0.0891, 0, 0.3502], ["Te", "2n", 0.4162, 0.5, 0.1667]], "relaxed_in": "r²SCAN+rVV10", "starting_structure": "a calculated one from the Alexandria database"}, "values": {"sites": {"Pd": {"Vzz_1e21_V_per_m2": 3.65, "asymmetry": 0.52, "isotope": "105Pd", "quadrupole_coupling_size_MHz": 58.2, "highest_NQR_line_MHz": 16.7}, "Ir": {"Vzz_1e21_V_per_m2": 9.55, "asymmetry": 0.17, "Vzz_axis": "at 71° to its shortest bond (to Te)", "isotope": "191Ir", "quadrupole_coupling_size_MHz": 188, "highest_NQR_line_MHz": 94.7}, "Te1": {"Vzz_1e21_V_per_m2": 21.4, "asymmetry": 0.01}, "Te2": {"Vzz_1e21_V_per_m2": 10.7, "asymmetry": 0.36}}}, "ground_state": {"method": "r²SCAN+rVV10", "program": "our DFT code", "energy_above_hull_meV_per_atom": 1, "magnetic_order": "none"}, "notes_on_the_results": {"notes": ["By Löwdin's projections in our DFT code, Ir's d orbitals hold 8.13 electrons, and dxy + dx²−y² − (dxz + dyz)/2 − dz² is −0.01, with z along the axis of Vzz. These counts move charge from anions to cations, so they compare only between sites with like neighbours, and to about 0.03 electron. A positive imbalance makes Vzz more positive, but uneven p orbitals, which aren't counted, often outweigh it.", "The gradient at Pd is what is left of large parts that cancel. In our repeats of gradients over 0.3 × 10²¹ V/m² that passed our other checks, our DFT code's and VASP's sizes differed by over a quarter at 3 of 36 sites of Pd.", "The gradient at Ir is less sure than the known error says.", "At Pd, Te1 and Te2, a coarser mesh of k-points may change the gradient by up to a quarter, or by 0.04 × 10²¹ V/m² where it is small.", "The remaining notes are on the crystal's structure and ground state.", "The crystal's relaxation moved far from the starting structure."]}, "run_times": {"this_property": ["Our DFT code, r²SCAN+rVV10 single point with electric field gradients (6 atoms, 2,700 k-points): 37 s on 16 vCPUs (Intel Xeon).", "Our DFT code, r²SCAN+rVV10 single point with electric field gradients on a coarser k-mesh as a check (6 atoms, 1,260 k-points): 2.5 min on 4 vCPUs (Intel Xeon).", "Our DFT code, r²SCAN+rVV10 single point (6 atoms, 600 k-points): 8 s on 16 vCPUs (AMD EPYC).", "Together these used 22 vCPU-minutes."]}}